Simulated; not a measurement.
{"formula": "V3Mn2Al", "space_group": "P4mm", "property": "Bader charges", "method": {"name": "r²SCAN, with Bader's analysis of the density", "program": "our DFT code", "known_error": "In our tests on over 100 crystals, our DFT code's and VASP's mean charges of an element differed by 0.01 e in the median, and by about 0.3 e at most, in perchlorates, where our DFT code's match a calculation with all the electrons."}, "notes": ["Sites are numbered by element in the order of the structure's list, and are given only where an element's atoms differ by 0.05 e or more.", "A Bader charge is not an oxidation state: in a salt it's usually smaller, and in an alloy it also counts how the atoms share the space.", "Our own script averages the atoms' charges, and gives any maximum of the density on a bond between two like atoms of a non-metal or metalloid to those atoms.", "Electrons between the atoms, as in an electride, count as an atom's unless the density has a maximum there.", "The remaining notes are on the crystal's structure and ground state.", "r²SCAN can give a metal moments that are too large, or that the real one lacks, and can choose the wrong order.", "r²SCAN's large moments on V made several metals' volumes over 5% too large in our tests."], "values": {"mean_charges_e": {"V": 0.39, "Mn": -0.67, "Al": 0.17}, "charges_of_unlike_sites_e": {"V1": 0.41, "V2": 0.39, "V3": 0.36}, "mean_basin_volumes_Å3": {"V": 12.4, "Mn": 15.3, "Al": 13.4}}, "structure": {"cell": {"a": 3.009, "c": 8.941}, "sites": [["V", "1a", 0, 0, 0], ["V", "1a", 0, 0, 0.3219], ["V", "1b", 0.5, 0.5, 0.4929], ["Mn", "1a", 0, 0, 0.6462], ["Mn", "1b", 0.5, 0.5, 0.1555], ["Al", "1b", 0.5, 0.5, 0.8186]], "relaxed_in": "r²SCAN", "starting_structure": "a calculated one from the Open Quantum Materials Database"}, "ground_state": {"method": "r²SCAN", "program": "our DFT code", "energy_above_hull_meV_per_atom": 82, "magnetic_order": "ferrimagnetic"}, "run_times": {"this_property": ["Our DFT code, r²SCAN single point with Bader charges (6 atoms, 1,024 k-points, spin-polarised): 89 s on 4 vCPUs (AMD EPYC)."]}}